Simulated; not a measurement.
{"formula": "La4In", "space_group": "I4/m", "property": "plasma frequency and Fermi velocity", "method": {"name": "r²SCAN", "program": "The DFT code and BoltzTraP2 26.3.1", "known_error": "In our tests on 28 metals, its plasma frequencies missed the measured ones by 13% in the median and were mostly too high, most of all in the magnets Fe and FeSn, at 1.7 and 2.6 times the measured."}, "notes": ["BoltzTraP2 interpolated the bands from 1272 irreducible k-points. The sums over the Fermi surface are at 300 K, without spin–orbit coupling. The plasma frequency is Drude's, unscreened. All electrons are taken to have one mean free path λ, which isn't calculated. Correlations that make electrons heavier are left out."], "structure": {"cell": {"a": 8.18, "c": 4.969}, "sites": [["La", "8h", 0.2003, 0.3817, 0], ["In", "2a", 0, 0, 0]], "relaxed_in": "r²SCAN", "starting_structure": "a calculated one from the Alexandria database"}, "values": {"plasma_frequency_eV": 3.21, "rms_fermi_velocity_1e5_m_per_s": 3.35, "resistivity_times_mean_free_path_1e-16_ohm_m2": 17.3, "lowest_plasma_frequency_eV": 2.83, "highest_plasma_frequency_eV": 3.85, "resistivity_times_mean_free_path_along_best_axis_1e-16_ohm_m2": 12.3, "resistivity_times_mean_free_path_along_worst_axis_1e-16_ohm_m2": 21.6}, "ground_state": {"method": "r²SCAN", "program": "dft", "energy_above_hull_meV_per_atom": 25, "magnetic_order": "none"}, "notes_on_the_results": {"notes": ["The plasma frequency is 2.83 eV in the ab plane and 3.85 along c, with a root mean square of 3.21. On their own k-mesh, these sums have 1.17 states per eV and atom at the Fermi level.", "The resistivity times λ is 21.6 × 10⁻¹⁶ Ω m² in the ab plane and 12.3 along c, with a harmonic mean of 17.3."]}, "run_times": {"this_property": ["r²SCAN single point with band energies, 2 runs (5 atoms, 256 k-points): 14 s (bands at 75 k-points) and 16 s (bands at 168 k-points) on 4 vCPUs (AMD EPYC).", "r²SCAN single point with band energies, 5 runs (5 atoms, 256 k-points): from 10 s (bands at 320 k-points) to 19 s (bands at 1,272 k-points) on 16 vCPUs (AMD EPYC), summing to 62 s.", "BoltzTraP2, band interpolation and Boltzmann transport, 4 runs (5 atoms): from 3 s (8 bands, 75 irreducible k-points) to 11 s (8 bands, 1,272 irreducible k-points) on 4 vCPUs (AMD EPYC), summing to 22 s.", "Together these used 20 vCPU-minutes."]}}